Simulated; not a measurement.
{"formula": "CoP3O9", "space_group": "P2_12_12_1", "property": "orbital make-up of the electronic states", "method": {"name": "r²SCAN+U (U = 2.3 eV on Co), with Löwdin's projections of the states", "program": "our DFT code", "known_error": "In our tests on eleven compounds of Cr to Ni, VASP's U, which acts on other orbitals than our DFT code's, gave the d states 1 to 9 points more of the valence edge, in one made the lowest empty state another band's, and moved the d states' centre up by up to 0.4 eV and the anion's p down by up to 0.6 in the five where those were compared, while another choice of orbitals often changes a share by 10 to 60% of itself."}, "notes": ["Our DFT code projects the states on free atoms' orbitals, made orthogonal by Löwdin's method, and our own script averages over energy, so counts and shares are approximate.", "A shell's centre is the mean energy of the middle 80% of its filled states, over all its element's atoms, and its marks are the means around their 10% and 90% points. Its count includes its share of the bonds, so a formally empty shell has one too.", "Energies are from the valence-band top, and states are counted down to −12 eV. A shell may have gaps between its marks, so its centre is a mean and needn't be a level. Weight in a distant band can pull a mark far out, and the centre too.", "The U lowers the filled states of the shell that it acts on and raises the empty ones, so these figures depend on its size.", "The shares of the highest filled and the lowest empty state are means over any states that are degenerate with them. Those within 0.3 eV can differ, since a flatter band nearby can outweigh that state.", "The rest of the states lies in shells that aren't named, such as most elements' outer s, or in no orbital, as between the atoms. Most metals' empty p shells aren't projected on, so their neighbours' counts and shares take in part of that weight.", "The remaining notes are on the crystal's structure and ground state.", "In our tests on oxides, the gap in r²SCAN with a U missed measured ones by 0.5 eV on average, and was about as often too wide as too narrow.", "r²SCAN+U can choose the wrong magnetic order, or give one to a crystal that really has none."], "caution": "Some of these results are doubtful; see the notes after them.", "values": {"filled_shells": {"Co 3d": {"electrons_per_atom": 6.7, "centre_eV": -4.65, "lower_mark_eV": -7.1, "upper_mark_eV": -1.0}, "P 3p": {"electrons_per_atom": 1.1, "centre_eV": -5.73, "lower_mark_eV": -10.0, "upper_mark_eV": -1.7}, "O 2p": {"electrons_per_atom": 5.0, "centre_eV": -2.93, "lower_mark_eV": -7.4, "upper_mark_eV": -0.5}}, "shares_within_0.3_eV_of_the_valence_band_top_percent": {"O 2p": 89, "Co 3d": 7, "P 3p": 1, "the rest": 2}, "shares_within_0.3_eV_of_the_conduction_band_bottom_percent": {"Co 3d": 84, "O 2p": 14, "P 3p": 1, "the rest": 1}, "shares_of_the_highest_filled_state_percent": {"O 2p": 85, "Co 3d": 12, "P 3p": 1, "the rest": 2}, "shares_of_the_lowest_empty_state_percent": {"Co 3d": 85, "O 2p": 13, "P 3p": 1, "the rest": 1}}, "structure": {"cell": {"a": 8.361, "b": 8.384, "c": 8.543}, "sites": [["Co", "4a", 0.1343, 0.1391, 0.3536], ["P", "4a", 0.0293, 0.6803, 0.8116], ["P", "4a", 0.1807, 0.5096, 0.3077], ["P", "4a", 0.2056, 0.1945, 0.9499], ["O", "4a", 0.0453, 0.2253, 0.8541], ["O", "4a", 0.1002, 0.3661, 0.3764], ["O", "4a", 0.0992, 0.5897, 0.1737], ["O", "4a", 0.1013, 0.1217, 0.5853], ["O", "4a", 0.131, 0.8144, 0.8672], ["O", "4a", 0.1424, 0.5354, 0.7565], ["O", "4a", 0.1606, 0.1611, 0.1141], ["O", "4a", 0.1869, 0.9163, 0.3609], ["O", "4a", 0.2125, 0.6331, 0.4455]], "relaxed_in": "r²SCAN+U (U = 2.3 eV on Co)", "starting_structure": "a calculated one from the Materials Project"}, "ground_state": {"method": "r²SCAN+U", "program": "our DFT code", "energy_above_hull_meV_per_atom": 9, "magnetic_order": "antiferromagnetic", "kind_of_order_is_decided_in_this_method": false}, "notes_on_the_results": {"notes": ["What a shell has below the lowest energy that is counted, as in the 2s bands of N, O and F, is left out, so its count can be short. That limit may run through a band here, so the marks and centres of P 3p may depend on it.", "The remaining notes are on the crystal's structure and ground state.", "The crystal lies 9 meV per atom above another structure of this formula, one from the Materials Project in space group Pbcm.", "The electrons with a U may settle in several states, and this is the lowest that a search found in this cell."]}, "run_times": {"this_property": ["Our DFT code, r²SCAN+U single point with density of states (52 atoms, 3×3×3 k-mesh, 7×7×7 k-mesh for the density of states, spin-polarised): 25 min on 16 vCPUs (Intel Xeon)."]}}